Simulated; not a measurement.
{"formula": "CdSnP2", "space_group": "I-42d", "property": "point defect", "of": {"defect": "Sb on Sn's site"}, "method": {"name": "DD-RSH-CAM supercell at one k-point, with the atoms held where r²SCAN+rVV10 left them after a search in PBEsol, and corrected for its size", "program": "VASP 6.6.1, with our DFT code for the band gap and the permittivities, and pydefect 0.10.1 for the correction", "known_error": "Seventeen donors' levels were 0.19 eV from measured ones on average, but the six deeper than 0.1 eV were 0.4 off and the worst 1.7."}, "notes": ["Charges from +1 to −1 were calculated, in a supercell of 48 atoms whose images lie 11.0 Å apart. There, at one mean-value k-point, away from Γ, VASP relaxed nine defect structures with PBEsol, and then, with r²SCAN+rVV10, the best at each charge that the defect held. A relaxation stops, often at its first step in the second functional, once it is predicted to gain under 4 meV more in the first or 8 meV in the second, and that gain is counted. One that runs out of steps may have up to 50 meV left. The size correction (after Kumagai and Oba) uses a static permittivity of 13.2 to 13.4 by axis.", "VASP then ran DD-RSH-CAM on three of the defect's structures and on the perfect cell, with the atoms held. Those are the states that were stable in r²SCAN or might become so, and the hybrid hasn't tested any other charge. The valence-band top is the perfect cell's highest level, moved by r²SCAN's step from its k-point to the true top, and the gap of 1.2 eV is DD-RSH-CAM's by our DFT code. These values leave out spin–orbit coupling, which hardly changes the ground state's gap. DD-RSH-CAM's share of exact exchange falls from 100% at short range to 10% at long range, which is the inverse of the crystal's electronic permittivity, and is half way between at 0.4 Å.", "Only the nearest neighbours are listed, so longer bonds may be left out."], "caution": "Some of these results are doubtful; see the notes after them.", "structure": {"cell": {"a": 5.91, "c": 11.553}, "sites": [["Cd", "4a", 0, 0, 0], ["Sn", "4b", 0, 0, 0.5], ["P", "8d", 0.2571, 0.25, 0.125]], "relaxed_in": "r²SCAN+rVV10", "starting_structure": "a calculated one from the Materials Project"}, "values": {"host_band_gap_eV": 1.23, "stable_charges": [1, 0], "further_charges_may_be_stable": true, "transition_levels": [{"charges": "+1/0", "above_valence_band_eV": null, "below_conduction_band_eV": null}]}, "ground_state": {"method": "r²SCAN+rVV10", "program": "our DFT code", "energy_above_hull_meV_per_atom": 0, "magnetic_order": "none"}, "notes_on_the_results": {"notes": ["As the Fermi level rises through the gap, the defect's charge goes from +1 to 0. (+1/0) isn't settled: at a charge of 0, the search for a trapped electron found only one that has at most a quarter of its orbital on any one atom, and whose depth this method can't give. It isn't known whether the defect can turn negative.", "Counting from the valence-band top, the study from r²SCAN+rVV10's energies, in HSE06's gap of 1.2 eV, has (+1/0) at 1.18 eV. That puts (+1/0) 0.02 eV below HSE06's conduction-band bottom.", "At a charge of +1, it has 4 P at 2.51 Å, where Sn had 4 P at 2.52 Å.", "These further numbers aren't settled. By DD-RSH-CAM's own states, at +1, 0 and −1, (+1/0) lies 0.20 eV inside the conduction band.", "The remaining notes are on the crystal's structure and ground state.", "At its size, the gap in r²SCAN+rVV10 is typically 20 to 40% too narrow, by our tests, and can be under half the real one."]}, "run_times": {"this_property": ["Our DFT code, r²SCAN DFPT permittivity and Born charges with their ground state (8 atoms, 147 k-points, 147-point k-mesh for the density and further k-points of its own for the field's response): 35 s on 16 vCPUs (AMD EPYC).", "Our DFT code, RPA@r²SCAN dielectric matrix at one q-point with its ground state (8 atoms, 4 k-points, 842 empty bands, 150 eV screening cutoff): 15 s on 16 vCPUs (AMD EPYC).", "Our DFT code, DD-RSH-CAM single point (8 atoms, 75 k-points): 38 s on 16 vCPUs (AMD EPYC).", "Our DFT code, r²SCAN single point, 2 runs (8 atoms): 8 s (75 k-points) and 13 s (200 k-points) on 4 vCPUs (AMD EPYC).", "Our DFT code, r²SCAN single point with band energies, 3 runs (8 atoms): from 8 s (5×5×5 k-mesh, bands at 4 k-points) to 20 s (147 k-points, bands at 70 k-points) on 4 vCPUs (AMD EPYC), summing to 37 s.", "Our DFT code, HSE06 single point (8 atoms, 75 k-points): 27 s on 16 vCPUs (AMD EPYC).", "Our DFT code, r²SCAN DFPT Γ-point phonons, permittivity and Born charges with their ground state (8 atoms, 147 k-points, 147-point k-mesh for the density and further k-points of its own for the field's response): 46 s on 16 vCPUs (AMD EPYC).", "pydefect, finite-size charge corrections, 14 runs: 2 to 3 s each on 4 vCPUs (AMD EPYC), summing to 36 s.", "Its runs, timed or not, include those on the perfect crystal, and the semilocal search for the defect's structures."]}}